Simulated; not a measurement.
{"formula": "ZnO", "space_group": "P6_3mc", "property": "point defect", "of": {"defect": "interstitial O"}, "method": {"name": "r²SCAN supercell at one k-point, searched from several starting structures in PBEsol, corrected for its size, and set against HSE06's band edges, with the energies of the states that are stable or nearly so from a larger supercell of 140 atoms", "program": "VASP 6.6.1, with our DFT code for the band edges and the permittivity, and pydefect 0.10.1 for the correction", "known_error": "This sort of defect wasn't checked systematically, but donors' levels deeper than 0.1 eV were 0.4 eV from measured ones on average, and anion vacancies' 0.6 eV; formation energies were 0.5 eV off for Schottky and Frenkel pairs, nearly all in halides, and a like calculation of neutral oxygen vacancies was 0.8 eV off; those tests had no larger supercell."}, "notes": ["Charges from +2 to −2 were calculated, in a supercell of 72 atoms whose images lie 9.7 Å apart. There, at one mean-value k-point, away from Γ, VASP relaxed 20 defect structures with PBEsol, and then, with r²SCAN, the best at each charge that the defect held. A relaxation stops, often at its first step in the second functional, once it is predicted to gain under 4 meV more in the first or 8 meV in the second, and that gain is counted. One that runs out of steps may have up to 50 meV left. The size correction (after Kumagai and Oba) uses a static permittivity of 8.8 to 9.7 by axis.", "O₂ is taken as no richer than at 1000 K and 1 bar, and all else is at 0 K.", "The remaining notes are on the crystal's structure and ground state.", "The gap of an oxide of Zn, Cd, In or tetravalent Sn in r²SCAN is often half the real one."], "caution": "Some of these results are doubtful; see the notes after them.", "values": {"host_band_gap_eV": 2.53, "stable_charges": [0, -2], "further_charges_may_be_stable": true, "transition_levels": [{"charges": "0/-2", "above_valence_band_eV": 2.47, "below_conduction_band_eV": 0.05}], "formation_energy_with_fermi_level_at_valence_band_top_eV": {"0": 2.96, "-1": 5.61, "-2": 7.9}, "formation_energy_with_fermi_level_in_mid_gap_eV": 2.96, "growth_for_these_energies": {"favours_the_defect": "most", "chemical_potentials_from_elements_at_0_K_eV": {"O": -1.1}, "in_equilibrium_with": ["O₂ gas at 1000 K and 1 bar"]}, "opposite_growth": {"chemical_potentials_from_elements_at_0_K_eV": {"O": -3.27}, "in_equilibrium_with": ["elemental Zn"], "adds_to_formation_energy_eV": 2.17}, "capture_of_a_carrier": {"charge_before": -2, "captures": "hole", "zero_phonon_line_eV": 2.3, "relaxation_energy_eV": 0.61, "mean_phonon_energy_meV": 49, "huang_rhys_factor": 12.5, "classical_barrier_to_nonradiative_capture_eV": 1.17, "emission_peak_if_radiative_eV": 1.69, "emission_width_at_300_K_eV": 0.47}}, "structure": {"cell": {"a": 3.235, "c": 5.212}, "sites": [["Zn", "2b", "1/3", "2/3", 0], ["O", "2b", "1/3", "2/3", 0.3795]], "relaxed_in": "r²SCAN", "starting_structure": "a measured one from the Crystallography Open Database"}, "ground_state": {"method": "r²SCAN", "program": "our DFT code", "energy_above_hull_meV_per_atom": 0, "magnetic_order": "none"}, "notes_on_the_results": {"notes": ["Aligned by the mean electrostatic potential, HSE06's valence-band top lies 0.92 eV below r²SCAN's, and its conduction-band bottom 0.38 eV above r²SCAN's, whose gap is 1.23 eV with the supercell's settings. Unless it is said below, a deep level stays put while those edges move, so its depth changes by that edge's shift.", "With r²SCAN, VASP also relaxed the states that are stable or nearly so in a larger supercell, of 140 atoms whose images lie 12.4 Å apart, and corrected them likewise. That changed their energies by −0.09 eV at +1, −0.08 eV at 0, −0.13 eV at −1, −0.11 eV at −1 with the hole trapped and −0.31 eV at −2. The results include those changes, while the structures, the relaxation that follows a capture and any other state's energy are the first cell's. Counting from the valence-band top, the first cell alone gave no level in the gap.", "The level (0/−2) takes more than one electron at once (negative U), and there the charge −1 lies 0.18 eV higher. It isn't clear whether one of its orbitals shifts with a band edge from r²SCAN to HSE06, which leaves its donor level (between 1.76 and 2.53 eV below the conduction-band bottom) unsettled.", "At a charge of −2, it has 6 Zn at 1.97 to 2.31 Å. At a charge of 0, it has 1 O at 1.48 Å, and one O atom has moved 0.7 Å away from it.", "From its element at 0 K, whatever else that would form, it costs 1.10 eV less.", "At a charge of −2 the defect can capture a hole from the valence-band top, which frees 2.30 eV. The atoms then move, by 2.7 amu^½ Å in mass-weighted distance, and give 0.61 eV to phonons, so the emission peaks at 1.69 eV. Of that relaxation, 0.24 eV is the correction for the cell's size, mostly for the ions' polarisation beyond it. The motion and its forces are only those within the cell. By the forces that set off that motion, the phonons' mean energy is 49 meV, and so the Huang–Rhys factor is 13. That makes the band 0.40 eV wide at half its height in the cold, and 0.47 eV at 300 K. The two states' parabolas cross 1.2 eV up, which is the classical barrier to capture without light. Any error in HSE06's gap passes into these energies. This capture is at the level (−1/−2), 2.30 eV above the valence-band top and 0.23 eV below the conduction-band bottom. That isn't among the levels above, since the state at a charge of −1 misses being stable by 0.18 eV where it comes nearest. In that state, with one unpaired electron and 47% of the atoms' spin on one O, it has 5 Zn at 1.96 to 2.37 Å and 2 O at 2.26 to 2.38 Å. Stiff modes rule the phonons' mean energy, so the Huang–Rhys factor is a lower bound. In our tests in GaN, this method's emission peaks were 0.15 to 0.9 eV too low.", "That near the conduction-band bottom, and at so high a charge, (0/−2) may not lie in the gap at all, given the error of the correction for the cell's size.", "These numbers aren't settled, and are only for information. With the Fermi level at the valence-band top, the formation energy came out at 3.11 eV at a charge of +1.", "With the Fermi level at the valence-band top, the formation energy is 5.30 eV at a charge of +2. By these runs that charge is never stable, and in a larger cell the defect may not keep it.", "The level (0/−2) lies inside r²SCAN's own conduction band, and would leave the gap if it moved with that edge to HSE06's. Each charge's spin was chosen in PBEsol, at a k-point that splits degenerate levels, so a higher one may be the true one. Only the nearest neighbours are listed, so longer bonds may be left out. HSE06 often makes so wide a gap too narrow, by a few tenths of an eV or, in the widest, by over 2 eV, so levels may lie further from one edge or both than is given, and one just inside the true gap may be missed. The edges' error also passes into the formation energies of charged states, and of those with a shallow or localised carrier."]}, "run_times": {"this_property": ["Our DFT code, r²SCAN single point (4 atoms, 245 k-points): 4 s on 4 vCPUs (Intel Xeon Platinum 8488C).", "Our DFT code, HSE06 single point with band energies (4 atoms, 405 k-points, bands at 1 k-point): 16 s on 16 vCPUs (AMD EPYC).", "Our DFT code, r²SCAN single point with band energies (4 atoms, 486 k-points, bands at 4 k-points): 6 s on 4 vCPUs (Intel Xeon Platinum 8488C).", "Our DFT code, r²SCAN DFPT Γ-point phonons, permittivity and Born charges with their ground state (4 atoms, 600 k-points, 600-point k-mesh for the density and further k-points of its own for the field's response): 44 s on 4 vCPUs (Intel Xeon).", "pydefect, finite-size charge corrections, 30 runs: 2 to 5 s each on 4 vCPUs (Intel Xeon), summing to 75 s.", "Its runs, timed or not, include those on the perfect crystal, and any on an element, but not those behind its hull of competing phases."]}}